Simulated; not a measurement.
{"formula": "K6MgO4", "space_group": "P6_3mc", "property": "lattice thermal conductivity", "of": {"temperature_K": 600}, "method": {"name": "the phonons' Boltzmann equation with three-phonon, four-phonon and isotope scattering, and wave-like tunnelling between branches, on forces from r²SCAN", "program": "The DFT code, phono3py 4.13 and FourPhonon 1.3, with our own scripts for the force constants", "known_error": "In our tests near 300 K, some in PBEsol, crystals that were too anharmonic for this method or had imaginary modes came out at 0.3 to 4 times the measured value."}, "notes": ["The crystal is taken as perfectly ordered, and any mixing of its elements on one kind of site, as in a solid solution, would usually lower the conductivity, and greatly if their masses differ widely.", "An element's sites are numbered in the order in which the structure lists them.", "Wavevectors q are in the reciprocal axes of the conventional cell.", "The remaining notes are on the crystal's structure and ground state.", "The gap in r²SCAN is typically 20 to 30% too narrow, by our tests."], "caution": "Some of these results are doubtful; see the notes after them.", "structure": {"cell": {"a": 8.451, "c": 6.571}, "sites": [["K", "6c", 0.1444, 0.8556, 0], ["K", "6c", 0.4645, 0.5355, 0.322], ["Mg", "2b", "1/3", "2/3", 0.717], ["O", "2b", "1/3", "2/3", 0.0219], ["O", "6c", 0.2016, 0.7984, 0.6172]], "relaxed_in": "r²SCAN", "starting_structure": "a calculated one from the Materials Project"}, "values": {"conductivity_W_per_m_K": null}, "ground_state": {"method": "r²SCAN", "program": "dft", "energy_above_hull_meV_per_atom": 0, "magnetic_order": "none"}, "notes_on_the_results": {"notes": ["The conductivity isn't settled, since in displacements as large as thermal motion's at 600 K the cubic forces are 31.6% of the harmonic ones, and we trust force constants of the lattice at rest only up to 30%. The fitted force constants give no imaginary phonon.", "Its phonons' widths are on average 9.9% of their frequencies, where we trust this perturbation theory only up to 8%. The solution itself came to 1.12 W/(m K), as a mean over directions. That and the figures below may be far off, and count as no values. In our tests, crystals that were too anharmonic mostly came out at 0.4 to 0.9 times their measured conductivities, but CuI at 4 times. The force constants were fitted to the forces in 64 randomly displaced supercells, with Born charges found by perturbation theory with r²SCAN.", "By direction, the solution came to 1.08 W/(m K) in the plane of a and b, and 1.21 along c.", "The heat capacity is 2.18 MJ/(m³ K). In displacements as large as classical thermal motion's, the cubic forces are 32% of the harmonic ones. The strongest bonds set that figure, which says little of a loosely held atom. Over all the modes, most of which carry little heat, the phonons' widths are on average 9.9% of their frequencies. Four-phonon collisions make 16% of the scattering of those that carry the heat.", "Half of the heat is carried by phonons below 45 cm⁻¹, and nine tenths below 150, in a spectrum that reaches 515 and whose widest gap runs from 370 to 416. Half is carried by free paths of over 10 nm, in modes that hold 0.48% of the heat capacity. Half is carried by phonons that are faster than 2.6 km/s, and half by those that live longer than 3.6 ps. These medians follow whichever modes still carry the heat, so more scattering can raise them.", "By frequency, in steps of 50 cm⁻¹ from zero, the shares of the heat are 63, 23, 4, 3, 1 and 1%, with 5% above 300. By branch, counted from the lowest at each wavevector, the first 6 carry 26, 30, 25, 2, 1 and 0%, and the other 60 together 16%.", "These are the 8 modes with the largest shares of the heat on this mesh of 343 wavevectors, each with its number of equivalent wavevectors, its frequency, speed and lifetime, and their joint share: branch 3 at q = (1/7, 0, 0), ×6, 32 cm⁻¹, 4.8 km/s, 6.9 ps, 7.2%; branch 3 at q = (1/7, 0, 1/7), ×12, 48 cm⁻¹, 4.7 km/s, 3.6 ps, 6.9%; branch 2 at q = (1/7, 0, 0), ×6, 19 cm⁻¹, 2.8 km/s, 16 ps, 5.8%; branch 2 at q = (1/7, 0, 1/7), ×12, 27 cm⁻¹, 2.7 km/s, 8.4 ps, 5.4%; branch 1 at q = (1/7, 0, 1/7), ×12, 26 cm⁻¹, 2.6 km/s, 8.1 ps, 4.9%; branch 1 at q = (1/7, 0, 0), ×6, 17 cm⁻¹, 2.5 km/s, 14 ps, 4.2%; branch 3 at q = (0, 0, 1/7), ×2, 37 cm⁻¹, 5.0 km/s, 6.0 ps, 3.0%; branch 1 at q = (1/7, 1/7, 1/7), ×12, 36 cm⁻¹, 2.6 km/s, 4.5 ps, 2.1%. The modes nearest Γ also stand for the longer waves that the mesh misses, so their shares, and those of the lowest frequencies, depend on the mesh. The four-phonon rates are sampled at random, so the lifetime and share of a mode that is scattered mostly that way can be far off.", "It would be 12% higher without four-phonon scattering, the same with one isotope of each element, and the same by relaxation times, which treat every collision as resisting the flow. Tunnelling between modes gives 42% of it, or 0.47 W/(m K), which is left out of the shares of the heat above. Our own correction for the longest sound waves, which phono3py's mesh samples poorly, gives 10% of the conductivity. In grains of 100 nm, whose walls scatter every phonon, it is 1.02 W/(m K), or 91% as much. That includes 0.47 W/(m K) of tunnelling, which was calculated again with the walls' scattering added to the modes' widths. Of the heat in those grains, tunnelling aside, half is carried below 48 cm⁻¹ and nine tenths below 164, and the lowest three branches carry 78%. With tunnelling, the conductivity within such a grain is 0.98 W/(m K) along a, 0.98 along b and 1.10 along c. Tunnelling isn't calculated again for the mean values without four-phonon scattering and with one isotope of each element, but is held at 0.47 W/(m K).", "By the fitted force constants, the lowest optical mode at Γ is 78 cm⁻¹, moving the atoms mostly perpendicular to c, with 100% of its kinetic energy on K (60% on K2 and 39% on K1); and the lowest mode of the waves that double the cell, at M, is 47 cm⁻¹, moving the atoms mostly perpendicular to c, with 74% of its kinetic energy on K (45% on K2 and 29% on K1) and 19% on O (13% on O2). A mode can be low because its atoms are heavy, so these shares needn't show which atom is held most loosely.", "At 600 K its phonons are strongly damped. Heat then also shifts their frequencies, which is left out, and can change the value by a third or more.", "A separate calculation of its harmonic spectrum, by frozen waves, found no imaginary mode at its own wavevectors."]}, "run_times": {"this_property": ["Drawing of randomly displaced supercells: 2 s on 4 vCPUs (AMD EPYC).", "r²SCAN single point, 68 runs: from 6 s (66 atoms, 4 k-points) to 37 s (110 atoms, 2×2×2 k-mesh) on 16 vCPUs (AMD EPYC), summing to 18 min.", "r²SCAN DFPT permittivity and Born charges with their ground state (22 atoms, 4×4×4 k-mesh, further k-points of its own for the field's response): 19 s on 16 vCPUs (AMD EPYC).", "phono3py and FourPhonon, phonon Boltzmann transport with three-phonon scattering and randomly sampled four-phonon processes, after a fit of force constants to given forces (22 atoms, 343 three-phonon q-points): 3.6 min on 16 vCPUs (AMD EPYC).", "Together these used 6.0 vCPU-hours."]}}